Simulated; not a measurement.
{"formula": "AgInHfTe3", "space_group": "P2_1/m", "property": "electric field gradients and quadrupole couplings", "method": {"name": "r²SCAN+rVV10", "program": "dft", "known_error": "In our tests on 74 crystals, 83 quadrupole couplings of various elements lay typically 10% from the measured ones, and within 25% four times in five, though small ones can be far off."}, "notes": ["The gradients are for atoms at rest. Vzz is the tensor's principal value of largest size. A coupling is the size of eQVzz/h, for the isotope's tabulated quadrupole moment Q (Stone, IAEA, INDC(NDS)-0833, 2021). A site's number counts its element's sites in the structure's order.", "Spin–orbit coupling is left out, which can move the gradients at and beside In, Hf and Te. In our tests it moved some heavy elements' by next to nothing, and Bi's in Bi₂Se₃ by over half.", "The remaining notes are on the crystal's structure and ground state.", "r²SCAN+rVV10 puts Cu's and Ag's filled d levels too high, so such a compound's gap is typically 0.6 to 1.1 eV too narrow, and can close."], "structure": {"cell": {"a": 8.482, "b": 4.13, "c": 10.503, "beta": 108.89}, "sites": [["Ag", "2e", 0.0727, 0.25, 0.0995], ["In", "2e", 0.2618, 0.25, 0.7923], ["Hf", "2e", 0.6993, 0.25, 0.6695], ["Te", "2e", 0.0777, 0.25, 0.3633], ["Te", "2e", 0.5585, 0.25, 0.3721], ["Te", "2e", 0.7197, 0.25, 0.9444]], "relaxed_in": "r²SCAN+rVV10", "starting_structure": "a calculated one from the Alexandria database"}, "values": {"sites": {"Ag": {"Vzz_1e21_V_per_m2": -0.87, "asymmetry": 0.35}, "In": {"Vzz_1e21_V_per_m2": 3.24, "asymmetry": 0.32, "Vzz_axis": "at 78° to its shortest bond (to Te)", "isotope": "115In", "quadrupole_coupling_size_MHz": 60.5, "highest_NQR_line_MHz": 10.0}, "Hf": {"Vzz_1e21_V_per_m2": -9.19, "asymmetry": 0.21, "isotope": "177Hf", "quadrupole_coupling_size_MHz": 748, "highest_NQR_line_MHz": 160}, "Te1": {"Vzz_1e21_V_per_m2": 14.7, "asymmetry": 0.24}, "Te2": {"Vzz_1e21_V_per_m2": -3.23, "asymmetry": 0.4}, "Te3": {"Vzz_1e21_V_per_m2": 17.6, "asymmetry": 0.25}}}, "ground_state": {"method": "r²SCAN+rVV10", "program": "dft", "energy_above_hull_meV_per_atom": 79, "magnetic_order": "none"}, "notes_on_the_results": {"notes": ["By Löwdin's projections, In's p orbital along the axis of Vzz holds 0.35 electrons, and the two across it 0.40 each on average. These counts move charge from anions to cations, so they compare only between sites with like neighbours, and to about 0.03 electron. In our tests an imbalance of under 0.2 electron followed the gradient poorly."]}, "run_times": {"this_property": ["r²SCAN+rVV10 single point with electric field gradients (12 atoms, 120 k-points): 10 s on 16 vCPUs (AMD EPYC).", "r²SCAN+rVV10 single point (12 atoms, 120 k-points): 19 s on 16 vCPUs (AMD EPYC).", "Together these used 7.7 vCPU-minutes."]}}